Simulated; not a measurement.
{"fragment": "SiH4", "formula": "SiH4", "covered_by": "Cl*, 14 in the cell, or 8.9 a nm²", "face": "IrSi(011)", "about": "Part of a network of reactions for the thermal atomic layer deposition of IrSi on itself. The slab was cut from the crystal at rev-vdW-DF2's lattice (a = 5.556, b = 3.295, c = 6.265 Å), and is 7.4 Å thick, with its lowest 50% of atoms held and Si outermost. In rev-vdW-DF2 it had the lowest surface energy, by only 1 to 3%, of 38 endings of 9 low-index faces that aren't polar, each in its smallest cell, at chemical potentials midway between those of the film's equilibria with its two neighbouring solids. In rev-vdW-DF2's tests of this slab with Cl, CO and an adatom, a finer k-mesh than the energies' moved an energy of adsorption by up to 0.03 eV (1.6%), and more held layers by 0.07 eV (4.1%), where the percentages are of those energies' mean size.", "method": "Plane-wave PAW DFT in our DFT code. rev-vdW-DF2 made the structures and vibrations, from starts that learned potentials proposed, and r²SCAN+rVV10, optB88-vdW and RPBE are single points on those structures. optB88-vdW is close kin to rev-vdW-DF2, so their agreement shows little. RPBE has no dispersion, so it binds large fragments too weakly, to the slab and to each other. A star marks what is adsorbed. Energies are electronic, with no zero-point energy unless they say so. PET-MAD ran with D3 dispersion. The slab is Ir48Si48, with its lowest 48 atoms held, in a cell of 1.57 nm² by 27.5 Å, with a dipole correction. Its k-mesh is 2×2 shifted for structures and 2×2 shifted for energies, which are extrapolated from a Gaussian smearing of 0.2 eV. Each energy had a search for lower electronic states. rev-vdW-DF2's also tested for a magnet, and the other methods have spin only where it found one. In a bond or a structure the slab's atoms are marked (s) and the layer's (l), and z is from the slab's highest atom under the layer alone. Atoms count as bonded within 1.22 times the sum of their covalent radii plus 0.1 Å, and hollows of different stacking aren't told apart. Wavenumbers are with the slab held still, so by the reduced mass the stretch of a bond to one of its atoms is too low, by up to about half where that atom is much the lighter. The layer is held still too, so the stretch of a heavy atom's bond to one of its light atoms can be several times too low. The layer's copies are spectators, and whatever the equation names is added to them. Every structure has that same count, which stay whole on the slab but are arranged anew, and its energy is taken against the layer alone, as its own search arranged it, which needn't be the lowest way. What is added can squeeze the spectators into the rest of a small cell, which can cost more than on a wide face at this coverage. Only a metal atom that is added, bare or in a complex, may bond to spectators, and not if one of its ligands is their like. Any other bond to one counts as another species, and so as another step. Whether such a layer would form, or last at a process's temperature, isn't tested here.", "the_layer_alone_in_rev-vdW-DF2": {"copies_by_their_bonds": {"Cl to 1 Si": 8, "Cl to 2 Ir": 6}}, "known_errors": ["Against 9 binding energies of H, O and small molecules on Ru, Rh and Ir, derived from measurements, the mean absolute error was 0.33 eV (29% of the mean size) in rev-vdW-DF2, 0.49 (43%) in r²SCAN+rVV10, 0.33 (29%) in optB88-vdW and 0.29 (25%) in RPBE. In rev-vdW-DF2, all of them were too strong. RPBE's error is mostly that of NH₃ and two alkanes, which it binds too weakly or not at all. In rev-vdW-DF2, 7 differences between them of over 0.2 eV (0.61 on average) were 25% off, and 100% had the right sign. So rev-vdW-DF2 missed our pass mark (0.2 eV and 25%, with differences under 50% off and 85% right in sign). Trends between faces are barely tested. No measured case had a halogen, a precursor or a large ligand, or was on Mo or a compound.", "That check is of clean faces. Among spectators only two values were checked, water's binding among O on Ru and CO's barrier to burning among O on Rh (with 0.44 of a layer, against the measured 0.5), and the mean absolute error was 0.18 eV (20% of the mean size) in rev-vdW-DF2, 0.33 (37%) in r²SCAN+rVV10, 0.18 (21%) in optB88-vdW and 0.27 (30%) in RPBE. These are too few for a pass.", "A lower arrangement may exist. A fragment that is no step's reactant has seldom had such a start.", "Of 161 random states and tops on covered faces, a search twice as long from another seed found one lower by over 0.1 eV for 29 (18%), by 1.12 eV at most, and only a higher one for 25. It found one for 1 of the 2 that had none.", "In 14 random cases with no spin in the narrower cells, VASP's r²SCAN+rVV10 gave the saddles' heights over their two ends within 0.008 eV of this program's on average (1.0% of their mean size), and 0.04 eV at worst."], "search": "The learned potential PET-MAD relaxed 56 starts, and then 32 changes to the lowest. The starts brought the free molecule down onto the layer or into a hole in it, or took its poses from the clean face, so a lower form may lie behind a barrier. Another learned potential relaxed the lowest again. DFT relaxed 5 of the proposed structures.", "reaction": "SiH4(g) → SiH4*", "its_energy_eV": {"covered": {"rev-vdW-DF2": -0.19, "r²SCAN+rVV10": -0.18, "optB88-vdW": -0.27, "RPBE": 0.09, "range": "0.36 eV, 197% of their mean size (0.09 eV without RPBE)", "signs": "differ, but only by RPBE's"}, "clean": {"rev-vdW-DF2": -0.24, "r²SCAN+rVV10": -0.28, "optB88-vdW": -0.28, "RPBE": 0.14}}, "rise_from_the_clean_face_eV": {"rev-vdW-DF2": 0.05, "r²SCAN+rVV10": 0.11, "optB88-vdW": 0.01, "RPBE": -0.05, "range": "0.16 eV, of values near zero (0.10 eV without RPBE)", "signs": "differ, but only by RPBE's"}, "in_rev-vdW-DF2": {"bonded": "it lies clear of the slab", "bonded_on_the_clean_face": "no bond to the slab", "bonds_to_the_slab_Å": "none, and the nearest contact is 4.69 Å", "own_bonds_Å": {"Si1–H2": 1.49, "Si1–H3": 1.49, "Si1–H4": 1.49, "Si1–H5": 1.49}, "bader_charge_e": 0.01, "bader_charges_e": {"Si1": 2.62, "H2": -0.65, "H3": -0.66, "H4": -0.65, "H5": -0.65}, "work_function_eV": {"the_layer_alone": 5.97, "with_it": 5.97}, "wavenumbers_cm-1": "33 44 63 74 90 131 880 882 884 945 947 2168 2175 2178 2180", "to_the_nearest_spectators_Å": ["H2–Cl(l) 3.05", "Si1–Cl(l) 3.74", "H4–Cl(l) 3.78"], "structure_Å": "Si1 0.00 0.00 4.60; H2 0.64 1.02 3.71; H3 0.49 0.18 5.99; H4 0.36 -1.37 4.12; H5 -1.48 0.17 4.56; Cl(l) 1.89 1.72 1.01; Cl(l) -0.27 -1.08 1.03; Cl(l) 1.43 -4.31 2.01"}, "doubts": ["Some of these results are doubtful; see the notes after them."], "notes_on_the_results": {"doubts": ["In rev-vdW-DF2 3 of 5 starts of SiH4* on the clean face didn't stay as they were. The lowest of those became SiH3* + H*, 0.38 eV below the given state, which may be short-lived."]}, "run_times": ["a search for a fragment's layers with the learned potential PET-MAD (120 atoms): 4,595 s on 16 vCPUs (AMD EPYC).", "anneals by molecular dynamics, and relaxations with a learned potential, and not DFT (110 atoms): 106 s on one shared H100.", "relaxations with a learned potential, and not DFT, 2 runs (110 to 115 atoms): 1 to 2 s each on one shared H100.", "rev-vdW-DF2 relaxation of a slab in our DFT code, 9 runs (110 to 115 atoms): 137 to 1,097 s each on 16 vCPUs (AMD EPYC, Intel Xeon).", "rev-vdW-DF2 single point on a slab in our DFT code, with a search for lower electronic states, 4 runs (110 to 115 atoms): 35 to 901 s each on 16 vCPUs (AMD EPYC, Intel Xeon).", "a search for a fragment's poses with the learned potential PET-MAD (101 atoms): 160 s on 16 vCPUs (AMD EPYC).", "a search for a fragment's poses among spectators with the learned potential PET-MAD (115 atoms): 400 s on 16 vCPUs (AMD EPYC).", "r²SCAN+rVV10 single point on a slab in our DFT code, with a search for lower electronic states, 2 runs (110 to 115 atoms): 164 to 416 s each on 16 vCPUs (AMD EPYC, Intel Xeon).", "optB88-vdW single point on a slab in our DFT code, with a search for lower electronic states, 2 runs (110 to 115 atoms): 38 to 100 s each on 16 vCPUs (AMD EPYC, Intel Xeon).", "RPBE single point on a slab in our DFT code, with a search for lower electronic states, 2 runs (110 to 115 atoms): 28 to 42 s each on 16 vCPUs (AMD EPYC).", "rev-vdW-DF2 force constants of an adsorbate by finite differences in our DFT code (115 atoms): 869 s on 16 vCPUs (Intel Xeon)."]}